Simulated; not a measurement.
{"formula": "Ti4Rh2In5", "space_group": "P2/m", "property": "magnetic moments under pressure", "method": {"name": "r²SCAN, from cells of slightly less and more volume with the shape and atoms relaxed, at 0 K", "program": "dft", "known_error": "In our tests of r²SCAN on three strongly magnetic metals, the net moment's fall with pressure was within 12% of the measured one in two of them, but three times too small in YFe₂, and in 29 crystals whose d ln m/d ln V was 1 or more, another meta-GGA found no magnetic order in half, and typically differed by a factor of two in the rest."}, "caution": "The crystal's structure or ground state is in some doubt; see the notes after the results.", "structure": {"cell": {"a": 7.436, "b": 3.046, "c": 9.123, "beta": 94.33}, "sites": [["Ti", "2m", 0.3041, 0, 0.1486], ["Ti", "2m", 0.2934, 0, 0.5687], ["Rh", "2n", 0.4157, 0.5, 0.3621], ["In", "1b", 0, 0.5, 0], ["In", "2n", 0.033, 0.5, 0.334], ["In", "2n", 0.3506, 0.5, 0.8643]], "relaxed_in": "r²SCAN", "starting_structure": "a calculated one, made by putting other elements into a structure from the Materials Project or the Crystallography Open Database and relaxing it with the learned potential PET-OMat"}, "values": {"log_moment_slope_with_log_volume": -1.7, "hydrostatic_bulk_modulus_GPa": 108}, "ground_state": {"method": "r²SCAN", "program": "dft", "energy_above_hull_meV_per_atom": 27, "magnetic_order": "antiferromagnetic", "kind_of_order_is_decided_in_this_method": false}, "notes_on_the_results": {"notes": ["With 2% less and more volume (steps of 0.02 in ln V), and the shape and atoms relaxed, in the same magnetic order, the pressure changes by +2.27 and −2.04 GPa, which is a bulk modulus of 108 GPa. Each 1% of volume changes a by 0.36%, b by 0.35% and c by 0.28%, and the angles too.", "The integral of the spin density's size, which is 0.07 μB per atom, changes by +2.59% when squeezed and by −4.22% when stretched, so d ln m/d ln V is −1.70.", "The remaining notes are on the crystal's structure and ground state.", "The magnetic order is undecided, since the lowest states are too close to rank with confidence. Only some starts reach its moments, and DFT often gives such a metal moments that the real one lacks, so this one's may not be real."]}, "run_times": {"this_property": ["r²SCAN relaxation in a fixed cell, 9 runs (22 atoms, 220 k-points, spin-polarised): from 87 s to 4.6 min (both of those: 3 steps) on 16 vCPUs, summing to 25 min."]}}